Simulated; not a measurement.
{"material": "amorphous Si₃₉Te₆₁", "family": "infrared chalcogenide glasses", "design": {"base": "Te", "second": "Si", "second_percent": 39, "third": null, "third_percent": 0, "fourth": null, "fourth_percent": 0}, "nominal_atomic_percent": {"Si": 39.0, "Te": 61.0}, "method": "One cell of this glass, which learned potentials quenched from the melt and DFT then relaxed. One cell's values scatter about the glass's. The melts were cooled under a load, which was chosen to bring six trial glasses near their measured densities. So fast a quench leaves more disorder than a real glass has, and the composition may really crystallise or unmix. VASP then calculated the cells in r²SCAN+rVV10 at one k-point, without spin. A learned potential proposes how the ions follow a strain or a field, and directions in which it slides are pinned. That can leave one cell's modulus a fifth too high. The moduli are Voigt's averages, an upper bound. Neighbours are counted within 0.4 Å of the sum of their covalent radii but not across four-membered rings, and their means are over the atoms. The mean bond length averages each kind of bond's median. The formation energy is from the elements' crystals and molecules, with no correction. The electrons' responses are plain r²SCAN's. The spectrum is of independent electrons on a finer mesh, with the empty bands raised by HSE06's shift. Tauc's line is fitted where α is 100,000 to 400,000 per cm. The index is at 1550 nm, from that spectrum alone. The index leaves out the defects' absorption, below the Tauc gap or under 0.25 eV in r²SCAN. A nearly gapless cell's index can be a fifth from the others'.", "check_against_measurements": {"summary": "Against measurements on chalcogenide films and glasses, this method's mean error, and its root-mean-square error in a change, were: density 3% low and 4% (32 cases, and 1 with no value); Young's modulus 14% low and 20% (32 cases); index 7% high and 11% (18 cases); dielectric constant κ 4% high and 24% (8 cases, and 2 with no value); Tauc gap 22% low and 29% (27 cases). Over amorphous materials of all sorts, they were 1% high and 2% for 50 bond lengths, and 1% high and 13% for 53 coordination numbers. Between like materials the Tauc gap did no better than predicting no change. There were too few cases to judge dielectric constant κ. No formation energy or thermal conductivity was compared.", "properties": {"density": {"bar": "met", "least_change_taken_as_resolved": "10%"}, "Young's modulus": {"bar": "missed, with an error in a change of 20%, against a bar of 13% and 44% for predicting no change", "least_change_taken_as_resolved": "22%"}, "refractive index": {"bar": "missed, with an error in a change of 11%, against a bar of 3.5% and 22% for predicting no change", "least_change_taken_as_resolved": "13%"}, "mean bond length": {"bar": "missed, with an error in a change of 2.7% among films, against a bar of 2% and 22% for predicting no change", "least_change_taken_as_resolved": "4%"}, "mean coordination number": {"bar": "missed, with an error in a change of 13% (15% among films), against a bar of 10% and 69% for predicting no change", "least_change_taken_as_resolved": "17%"}}, "failed": {"Tauc gap, between like materials": "an error in a change of 29%, against a bar of 9% and 24% for predicting no change"}}, "atoms_in_the_cell": {"Si": 39, "Te": 61}, "density_g_per_cm3": 4.33, "youngs_modulus_gpa": 22.473, "mean_coordination": 2.82, "mean_bond_length_angstrom": 2.529, "formation_energy_ev_per_atom": 0.027, "static_dielectric_constant": 13.343, "refractive_index": 3.147, "tauc_gap_ev": 0.979, "bulk_modulus_gpa": 15.704, "shear_modulus_gpa": 8.907, "electronic_dielectric_constant": 9.31, "hse06_gap_between_levels_at_gamma_ev": 0.931, "failures": [], "structure_from_the_learned_potential": {"cubic_cell_side_angstrom": 15.096, "positions_angstrom": {"Si": [[1.458, 2.474, 10.799], [1.37, 6.636, 14.234], [12.29, 11.281, 1.151], [6.431, 13.026, 5.441], [6.167, 7.68, 6.186], [6.769, 1.462, 4.49], [7.194, 5.079, 3.367], [11.361, 9.691, 8.855], [12.72, 11.629, 8.644], [10.778, 13.304, 13.486], [8.955, 13.97, 12.064], [15.068, 11.742, 6.22], [6.298, 9.184, 4.366], [5.321, 8.272, 2.447], [1.356, 4.309, 7.765], [5.696, 13.178, 13.875], [9.469, 10.568, 5.582], [1.874, 12.38, 12.652], [3.318, 9.128, 14.62], [11.345, 6.773, 11.09], [8.2, 0.871, 12.99], [0.608, 4.361, 14.323], [4.761, 8.648, 7.851], [7.719, 7.649, 9.725], [12.362, 13.555, 10.039], [12.848, 9.5, 4.234], [4.806, 10.136, 1.077], [8.433, 4.429, 11.459], [9.421, 8.144, 11.285], [11.493, 11.319, 4.749], [10.268, 8.847, 6.924], [10.239, 3.057, 5.163], [14.091, 2.869, 5.355], [0.229, 4.561, 4.35], [13.395, 1.261, 3.775], [12.84, 13.573, 12.347], [5.103, 11.164, 4.798], [0.334, 0.413, 10.834], [0.164, 3.711, 1.445]], "Te": [[13.8, 0.218, 8.912], [2.388, 2.994, 13.137], [6.367, 9.713, 9.49], [1.554, 13.598, 5.727], [3.486, 1.802, 9.487], [6.524, 0.296, 14.8], [2.953, 7.464, 9.002], [14.482, 12.49, 0.746], [3.18, 13.488, 14.52], [12.13, 3.686, 6.754], [15.073, 4.345, 9.902], [4.441, 1.357, 5.428], [6.934, 6.646, 1.394], [5.198, 14.455, 7.159], [13.593, 1.822, 1.322], [8.478, 6.939, 7.3], [3.718, 4.533, 8.607], [9.123, 5.154, 13.801], [2.052, 3.347, 3.062], [12.198, 7.647, 5.791], [6.526, 2.862, 2.407], [9.676, 5.211, 3.854], [8.322, 7.918, 13.521], [14.238, 0.477, 13.05], [12.61, 6.646, 13.413], [15.076, 14.411, 3.476], [3.665, 11.701, 2.743], [8.317, 12.308, 6.978], [15.055, 7.912, 12.561], [3.838, 6.789, 13.725], [10.911, 0.843, 4.083], [0.007, 10.758, 8.548], [13.002, 7.884, 9.575], [10.245, 2.058, 13.822], [0.936, 2.024, 6.756], [2.127, 13.698, 10.526], [8.162, 2.343, 6.435], [7.227, 2.24, 11.129], [0.182, 10.09, 4.341], [10.664, 14.863, 0.37], [6.434, 5.692, 10.567], [10.901, 12.676, 2.723], [12.704, 12.905, 6.335], [3.562, 10.596, 6.728], [3.137, 7.182, 3.042], [14.045, 5.699, 2.494], [13.422, 3.911, 13.237], [12.344, 8.872, 1.852], [10.877, 10.882, 14.206], [6.781, 11.12, 14.981], [9.915, 10.548, 10.719], [14.432, 11.628, 13.01], [8.612, 9.527, 3.469], [1.329, 8.399, 1.065], [10.017, 14.558, 9.839], [2.856, 10.058, 12.278], [7.288, 14.31, 3.45], [5.35, 5.505, 5.144], [0.883, 6.196, 6.153], [10.611, 4.566, 10.112], [6.647, 12.967, 11.505]]}}, "structure_relaxed_by_dft": {"cubic_cell_side_angstrom": 15.045, "positions_angstrom": {"Si": [[1.464, 2.4, 10.701], [1.478, 6.604, 14.091], [12.272, 11.432, 1.219], [6.445, 12.934, 5.401], [6.205, 7.575, 6.214], [6.748, 1.46, 4.435], [7.192, 5.114, 3.298], [11.287, 9.648, 8.81], [12.669, 11.568, 8.595], [10.78, 13.181, 13.437], [8.962, 13.964, 12.11], [0.178, 11.766, 6.33], [6.304, 9.118, 4.433], [5.38, 8.264, 2.461], [1.378, 4.169, 7.637], [5.649, 13.173, 13.918], [9.487, 10.532, 5.624], [1.804, 12.234, 12.543], [3.46, 9.106, 14.556], [11.175, 6.788, 11.103], [8.19, 0.945, 13.06], [0.63, 4.368, 14.158], [4.754, 8.497, 7.842], [7.724, 7.629, 9.747], [12.303, 13.473, 10.018], [12.894, 9.483, 4.295], [4.828, 10.17, 1.168], [8.347, 4.372, 11.351], [9.274, 8.188, 11.401], [11.523, 11.278, 4.796], [10.245, 8.762, 6.892], [10.186, 3.083, 5.072], [13.955, 2.791, 5.152], [0.186, 4.522, 4.278], [13.206, 1.262, 3.462], [12.838, 13.421, 12.302], [5.055, 11.066, 4.876], [0.365, 0.326, 10.784], [0.058, 3.799, 1.312]], "Te": [[13.769, 0.157, 8.87], [2.397, 2.931, 13.052], [6.368, 9.673, 9.365], [1.894, 13.436, 6.051], [3.388, 1.633, 9.284], [6.278, 0.45, 14.667], [2.956, 7.325, 9.021], [14.343, 12.905, 0.943], [3.098, 13.201, 14.525], [12.091, 3.579, 6.675], [15.032, 4.253, 9.768], [4.454, 1.262, 5.424], [7.055, 6.731, 1.354], [5.455, 14.442, 7.186], [13.169, 2.212, 1.123], [8.504, 6.84, 7.337], [3.742, 4.371, 8.488], [8.897, 5.051, 13.679], [1.87, 3.148, 2.923], [12.184, 7.567, 5.773], [6.541, 2.882, 2.347], [9.66, 5.253, 3.812], [7.873, 8.413, 13.346], [14.187, 0.415, 12.978], [12.596, 6.601, 13.354], [14.612, 14.172, 3.468], [3.521, 11.561, 2.88], [8.377, 12.361, 6.939], [0.049, 7.866, 12.435], [3.973, 6.721, 13.673], [10.734, 0.904, 3.928], [15.026, 10.672, 8.64], [12.891, 7.831, 9.578], [9.937, 2.386, 14.162], [0.872, 1.922, 6.529], [2.213, 13.629, 10.477], [8.129, 2.389, 6.374], [7.222, 2.15, 11.04], [0.26, 10.094, 4.421], [10.539, 14.656, 0.331], [6.366, 5.66, 10.453], [10.759, 12.636, 2.83], [12.788, 12.863, 6.339], [3.567, 10.506, 6.846], [3.246, 7.033, 3.007], [14.179, 5.907, 2.44], [13.422, 3.944, 12.983], [12.435, 8.993, 1.869], [10.892, 10.786, 14.232], [6.825, 11.471, 0.393], [9.88, 10.536, 10.666], [14.391, 11.476, 12.914], [8.57, 9.633, 3.481], [1.466, 8.328, 1.032], [10.018, 14.627, 9.885], [2.912, 9.941, 12.195], [7.183, 14.235, 3.372], [5.345, 5.456, 5.074], [0.94, 6.106, 6.089], [10.56, 4.564, 10.072], [6.686, 12.823, 11.604]]}}, "run_times": ["melt and quench on a learned NEP in LAMMPS, and an anneal on PET-MAD-S 1.6, 6 runs (100 atoms): 604 to 713 s each on 4 vCPUs (AMD EPYC).", "r²SCAN+rVV10 relaxation in VASP, 6 runs (100 atoms): 422 to 816 s each on 16 vCPUs (AMD EPYC, Intel Xeon).", "r²SCAN response to a field in VASP, 4 runs (100 atoms): 1,151 to 1,958 s each on 16 vCPUs (AMD EPYC, Intel Xeon).", "r²SCAN+rVV10 force constants in VASP, 4 runs (100 atoms): 496 to 1,152 s each on 16 vCPUs (AMD EPYC, Intel Xeon).", "r²SCAN+rVV10 elastic constants in VASP, 6 runs (100 atoms): 764 to 1,088 s each on 16 vCPUs (AMD EPYC, Intel Xeon).", "HSE06 levels in VASP, 4 runs (100 atoms): 130 to 234 s each on 16 vCPUs (AMD EPYC, Intel Xeon).", "r²SCAN optical spectrum in VASP, 4 runs (100 atoms): 434 to 732 s each on 16 vCPUs (AMD EPYC, Intel Xeon)."]}